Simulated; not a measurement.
{"title": "H₂O breaking the last Si–Si back bond of (*Si)Si(OH)₃, on Si(111), with one H on each top Si atom", "sort": "cleavage of the last back bond", "process": "chemical etching, by neutral molecules or atoms in a vacuum, with no ions, light or solvent", "equation": "(*Si)Si(OH)₃ + H₂O(g) → *SiH + Si(OH)₄(g)", "notation": "A star marks an atom that is bound to the rest of the solid, a dot a dangling bond, and (g) one molecule or atom in the gas.", "surface": "Si(111), with one H on each top Si atom. In place of one H, a further Si atom with OH, OH and OH was bound to the surface.", "molecules": ["H₂O, water"], "series": [{"series": "A molecule breaks one of a surface atom's bonds (the proton's relay: none; the surface: Si(111), with one H on each top Si atom; the site: 1; the bond: to *Si (a back bond); the atom's end groups: (OH)₃; the atom's bonds to the solid: 1; the added atom: Si)", "what_changes": "the etchant", "here": "H₂O"}, {"series": "A molecule breaks one of a surface atom's bonds (the etchant: H₂O; the proton's relay: none; the surface: Si(111), with one H on each top Si atom; the site: 1; the bond: to *Si (a back bond); the atom's bonds to the solid: 1; the added atom: Si)", "what_changes": "the atom's end groups", "here": "(OH)₃"}], "method": {"slab": "The slab was cut from the bulk crystal, with 3 bilayers and an H-capped back. The lowest bilayer and its H are held. For this record DFT relaxed all but the 27 held atoms of the slab's 78 (Si₅₅H₂₀O₃), in a periodic cell of 11.53 by 11.53 Å at 120° (1.15 nm²) that is 27.5 Å high.", "dft": "Plane-wave PAW DFT, with a cutoff of 540 eV (around which the plane waves fade out), a 2×2 mesh of k-points shifted from Γ by 0.5 and 0.5 of a step, Gaussian smearing of 0.01 eV and a dipole correction. Each gas is one molecule in a box, at the same cutoff. Structures were converged on r²SCAN+rVV10's own forces, to 0.03 eV/Å unless a doubt says otherwise, by our optimiser, in which a learned potential only chooses the next point. Each energy is then a single point with a search for lower electronic states, magnetic ones included. The values in HSE06-D3(BJ), rev-vdW-DF2, RPBE and ωB97M-V are such single points on r²SCAN+rVV10's structures, and not those methods' own minima or saddles. RPBE has no dispersion term, so can put a state that dispersion binds, as it does a large adsorbed molecule, far too high.", "search": "Paths were searched with the potential PET-MAD (PET-MAD-S 1.6, learned from r²SCAN without spin), with D3(BJ) added. From 1 choice of reacting atoms it relaxed 112 poses with the bonds half made, tried to climb from 16 of them to saddles, and drove the bonds from 10 other starts, and found 19 paths, repeats included. 4 of the lowest paths were then tried in DFT. The record gives one that runs downhill from the gas if there is one, and otherwise the lowest, preferring those without side reactions. Each saddle has a negative curvature in DFT, and was followed down on both sides. A lower path, or another reaction altogether, may exist. Any barrier between the gas and the path's start wasn't searched for in DFT. Beside those counts, a second search from 40 new starts, with another learned potential, offered DFT two further paths. The lowest product was also sought by a second search, from new starts.", "clusters": "A value “on a cluster” is the slab's in ωB97M-V, plus the named method's less ωB97M-V's on H14O4Si5, which is cut from each structure around the reacting atoms, with H on its 9 cut bonds. A gas is its own cluster. Those runs are the DFT code's, all-electron and scalar-relativistic, with the functionals in x2c-TZVPPall with added diffuse functions, and with no counterpoise correction. CCSD(T) is on restricted Hartree–Fock orbitals, with a frozen core and frozen natural orbitals, in x2c-TZVPPall, and MP2 adds the step to x2c-QZVPPall with diffuse functions, without extrapolating. Whatever the cluster leaves out, such as most of a molecule's binding by dispersion, stays the hybrid's. As a test of the cut, the change from r²SCAN+rVV10 to ωB97M-V in the barrier differs by 0.02 eV between cluster and slab, or 2% of that value.", "zero_point_terms": "They are harmonic, from the vibrations of 14 atoms at and around the reacting bonds, with all the others held.", "warnings": "The optimiser's points go through the program's interface for dynamics, which can warn of a trajectory's energy whenever the search jumps to an unrelated structure. A real change of electronic state at a given structure shows against its single point, and is then listed as a doubt."}, "known_errors": ["Where 17 saddles from the same search were set against experiments, mostly for small molecules on silicon and metals, r²SCAN+rVV10's energy from the gas was off by 0.38 eV on average (70% of their mean size), and too low in 16. Against seven measured activation energies of eliminations from silanes, halodisilanes and germanes in the gas, r²SCAN+rVV10 with zero-point terms was off by 0.18 eV on average (8%), and missed our mark on the changes between like reactions (0.28 eV off, or about 100% of their mean size). On those molecules ωB97M-V (7%) and CCSD(T) (5%) met our marks. The highest step of one atom's removal didn't predict the measured activation energies of eight whole etches of Si and SiO₂, and missed our mark. Three of those, all by halogens or their atoms, had a stage for which no path to a stable product was found, and the other five were off by 0.8 eV on average (about 80%).", "In a random 44 steps with a whole barrier, a harder search from another seed moved that by a mean 0.04 eV (3%), and lowered no highest saddle by over 0.05 eV, but in two it found only a barrier 0.3 or 0.5 eV (5 or 48%) higher. Of eight with a partial or stray path, it lowered one by 1.05 eV (75% of those barriers' mean). Of 11 with no barrier, it gave a saddle in one. ", "Energies are electronic ones, extrapolated to no smearing, with no zero-point, thermal or entropy terms and no spin–orbit coupling. They hold for this slab and coverage, and the slab's size wasn't varied for this case."], "reacting_bonds": {"mechanism_searched": "The reacting Si atom gains OH, and the Si atom from which it parts gains H.", "site_and_mechanism": "directly", "bonds_to_form": ["Si72–O79", "Si46–H80"], "bonds_to_break": ["O79–H80", "Si72–Si46"]}, "outcome": "One saddle was found on the path.", "values": [{"quantity": "barrier", "definition": "The energy of the saddle less that of the adsorbed complex. The path itself starts 0.20 eV above the latter, and no barrier between those two was calculated.", "eV": {"r²SCAN+rVV10": 1.34, "CCSD(T) on a cluster": 1.51, "HSE06-D3(BJ)": 1.36, "rev-vdW-DF2": 1.39, "RPBE": 1.42, "ωB97M-V": 1.42}, "agreement": "The slab's 4 methods with dispersion span 0.08 eV, or 6% of r²SCAN+rVV10's value.", "zero_point_term_to_add_eV": {"r²SCAN+rVV10": -0.02}}, {"quantity": "saddle's energy from the gas", "definition": "The energy of the saddle less that of the reactants apart. It's negative where the saddle lies below the gas's level.", "eV": {"r²SCAN+rVV10": 0.84, "CCSD(T) on a cluster": 1.06, "HSE06-D3(BJ)": 0.9, "rev-vdW-DF2": 0.93, "RPBE": 1.22, "ωB97M-V": 0.95}, "agreement": "The slab's 4 methods with dispersion agree on the sign, and span 0.11 eV, or 13% of r²SCAN+rVV10's value. RPBE, without dispersion, has the same sign as r²SCAN+rVV10.", "zero_point_term_to_add_eV": {"r²SCAN+rVV10": 0.09}}, {"quantity": "reverse barrier", "definition": "The energy of the saddle less that of the path's end.", "eV": {"r²SCAN+rVV10": 1.96, "CCSD(T) on a cluster": 2.2, "HSE06-D3(BJ)": 1.84, "rev-vdW-DF2": 1.91, "RPBE": 2.11, "ωB97M-V": 2.1}, "agreement": "The slab's 4 methods with dispersion span 0.26 eV, or 13% of r²SCAN+rVV10's value.", "zero_point_term_to_add_eV": {"r²SCAN+rVV10": 0.07}}, {"quantity": "adsorption energy", "definition": "The energy of the adsorbed complex less that of the reactants apart. It's negative where the gas binds, before it reacts. Only places near the reacting sites were searched.", "eV": {"r²SCAN+rVV10": -0.5, "CCSD(T) on a cluster": -0.46, "HSE06-D3(BJ)": -0.46, "rev-vdW-DF2": -0.46, "RPBE": -0.19, "ωB97M-V": -0.47}, "agreement": "The slab's 4 methods with dispersion agree on the sign, and span 0.04 eV, or 8% of r²SCAN+rVV10's value. RPBE, without dispersion, has the same sign as r²SCAN+rVV10.", "zero_point_term_to_add_eV": {"r²SCAN+rVV10": 0.11}}, {"quantity": "reaction energy", "definition": "The energy of the products apart less that of the reactants apart. It's negative where the step releases energy. The surface after was relaxed from this path's end, and may not be in its lowest form.", "eV": {"r²SCAN+rVV10": -0.87, "CCSD(T) on a cluster": -0.87, "HSE06-D3(BJ)": -0.62, "rev-vdW-DF2": -0.73, "RPBE": -1.04, "ωB97M-V": -0.87}, "agreement": "The slab's 4 methods with dispersion agree on the sign, and span 0.25 eV, or 29% of r²SCAN+rVV10's value. RPBE, without dispersion, has the same sign as r²SCAN+rVV10.", "zero_point_term_to_add_eV": {"r²SCAN+rVV10": 0.0}}, {"quantity": "reaction energy before anything leaves", "definition": "The energy of the path's end less that of the reactants apart.", "eV": {"r²SCAN+rVV10": -1.12, "CCSD(T) on a cluster": -1.14, "HSE06-D3(BJ)": -0.94, "rev-vdW-DF2": -0.97, "RPBE": -0.89, "ωB97M-V": -1.15}, "agreement": "The slab's 4 methods with dispersion agree on the sign, and span 0.21 eV, or 19% of r²SCAN+rVV10's value. RPBE, without dispersion, has the same sign as r²SCAN+rVV10.", "zero_point_term_to_add_eV": {"r²SCAN+rVV10": 0.02}}, {"quantity": "desorption energy of what leaves", "definition": "The energy of the products apart less that of the path's end. It includes the surface's relaxation afterwards, and no barrier to it was searched for.", "eV": {"r²SCAN+rVV10": 0.25, "CCSD(T) on a cluster": 0.27, "HSE06-D3(BJ)": 0.32, "rev-vdW-DF2": 0.24, "RPBE": -0.15, "ωB97M-V": 0.28}, "agreement": "The slab's 4 methods with dispersion agree on the sign, and span 0.08 eV, or 32% of r²SCAN+rVV10's value. RPBE, without dispersion, has the opposite sign to r²SCAN+rVV10.", "zero_point_term_to_add_eV": {"r²SCAN+rVV10": -0.02}}], "rate_constants": {"about": "log₁₀ of rates in s⁻¹ over one saddle at one site, by harmonic transition-state theory. Each takes its method's energies, and r²SCAN+rVV10's quantum vibrations of the atoms that the zero-point terms cover, with those under 50 cm⁻¹ raised to that. The spread is that of the methods with dispersion. It isn't the whole error, since tunnelling, other paths, anharmonic motion and the other atoms' entropy are left out. None is given where a barrier is too low for the theory, or from a molecule that the method binds by under 3kT. They haven't been checked against measurements, and aren't rates of growth or etching.", "tables": [{"of": "From the gas over the saddle. It's for a free site and an ideal gas at 1 Torr, and holds while adsorbed molecules mostly desorb again. None is given where they would mostly fill the site.", "rates": [{"celsius": 25, "log10_per_second": {"r²SCAN+rVV10": -13.5, "CCSD(T) on a cluster": -17.2, "HSE06-D3(BJ)": -14.5, "rev-vdW-DF2": -15.0, "RPBE": -20.0, "ωB97M-V": -15.3}, "spread_in_decades": 3.7}, {"celsius": 250, "log10_per_second": {"r²SCAN+rVV10": -6.9, "CCSD(T) on a cluster": -9.0, "HSE06-D3(BJ)": -7.5, "rev-vdW-DF2": -7.8, "RPBE": -10.6, "ωB97M-V": -8.0}, "spread_in_decades": 2.1}, {"celsius": 600, "log10_per_second": {"r²SCAN+rVV10": -3.3, "CCSD(T) on a cluster": -4.6, "HSE06-D3(BJ)": -3.7, "rev-vdW-DF2": -3.8, "RPBE": -5.5, "ωB97M-V": -4.0}, "spread_in_decades": 1.3}]}, {"of": "From the adsorbed complex over the saddle. The molecule can desorb instead, so this doesn't rank gases by how readily they react.", "rates": [{"celsius": 25, "log10_per_second": {"r²SCAN+rVV10": -10.2, "CCSD(T) on a cluster": -13.1, "HSE06-D3(BJ)": -10.6, "rev-vdW-DF2": -11.0, "RPBE": -11.4, "ωB97M-V": -11.5}, "spread_in_decades": 2.9}, {"celsius": 250, "log10_per_second": {"r²SCAN+rVV10": -0.6, "CCSD(T) on a cluster": -2.3, "HSE06-D3(BJ)": -0.8, "rev-vdW-DF2": -1.1, "RPBE": null, "ωB97M-V": -1.3}, "spread_in_decades": 1.7}, {"celsius": 600, "log10_per_second": {"r²SCAN+rVV10": 4.5, "CCSD(T) on a cluster": 3.5, "HSE06-D3(BJ)": 4.4, "rev-vdW-DF2": 4.2, "RPBE": null, "ωB97M-V": 4.1}, "spread_in_decades": 1.0}]}, {"of": "Backwards from the path's end over the saddle. The molecule can desorb instead, so this doesn't rank gases by how readily they react.", "rates": [{"celsius": 25, "log10_per_second": {"r²SCAN+rVV10": -22.5, "CCSD(T) on a cluster": -26.5, "HSE06-D3(BJ)": -20.5, "rev-vdW-DF2": -21.6, "RPBE": null, "ωB97M-V": -24.8}, "spread_in_decades": 6.0}, {"celsius": 250, "log10_per_second": {"r²SCAN+rVV10": -7.7, "CCSD(T) on a cluster": -10.0, "HSE06-D3(BJ)": -6.6, "rev-vdW-DF2": -7.2, "RPBE": null, "ωB97M-V": -9.0}, "spread_in_decades": 3.4}, {"celsius": 600, "log10_per_second": {"r²SCAN+rVV10": 0.1, "CCSD(T) on a cluster": -1.2, "HSE06-D3(BJ)": 0.8, "rev-vdW-DF2": null, "RPBE": null, "ωB97M-V": -0.7}}]}]}, "notes": ["The search met a form of the surface 0.02 eV below the one that it began from, and energies count from the lower. A state that doesn't share that form may be too high by about as much.", "A separate search over sites and conformers found no product of this equation alone that lies more than 0.05 eV below this path's."], "states": {"about": "All of these are r²SCAN+rVV10's, unless a key names another method. An atom's number is its place in the cell, and a bonded neighbour is any atom within about 1.3 times the sum of the covalent radii, which at a saddle can be a mere contact. Energies count from the surface before the step, with any arriving gas far away. An imaginary wavenumber is from DFT's curvature along a direction that the optimiser's model gave, so its size is a lower limit. Stiff vibrations are the harmonic ones above 1300 cm⁻¹, of the atoms around the reacting bonds alone. Bader's charges are left out where their basins were doubtful, and on a slab with covalent bonds between like atoms, where their signs can mislead. Löwdin's are on another scale, and are too positive by the electrons that their orbitals miss, as their mean shows. A slab's gap and edges are those of the whole thin slab at its k-points, surface states and underside included, so they aren't the material's own. Those points omit Γ, so they can overstate even the slab's gap, and serve only to compare states. Where a molecule has no bound empty level, its LUMO is a state of its box. The dipole is the whole cell's, and is positive where its positive end is on top.", "in_order": [{"state": "the surface before the step", "is": "a minimum", "lengths_Å": {"Si72–Si46": 2.34}, "stiff_vibrations_per_cm": [3795, 3839, 3849], "bonded_neighbours_Å": {"Si46": "Si72 2.34, Si37 2.35, Si45 2.35, Si43 2.35", "Si72": "O77 1.63, O73 1.64, O75 1.64, Si46 2.34"}, "loewdin_charges_e": {"Si46": -0.07, "Si72": 1.52, "mean of all atoms": 0.04}, "gap_eV": {"r²SCAN+rVV10": 1.42, "HSE06-D3(BJ)": 1.85}, "band_edges_from_the_vacuum_eV": {"r²SCAN+rVV10": {"highest_filled": -4.94, "lowest_empty": -3.52}, "HSE06-D3(BJ)": {"highest_filled": -5.2, "lowest_empty": -3.35}}, "dipole_e_Å": 0.07}, {"state": "the arriving gas", "is": "a molecule of H₂O", "lengths_Å": {"O79–H80": 0.96}, "stiff_vibrations_per_cm": [1642, 3811, 3913], "bonded_neighbours_Å": {"O79": "H80 0.96, H81 0.96", "H80": "O79 0.96"}, "loewdin_charges_e": {"O79": -0.73, "H80": 0.43, "mean of all atoms": 0.04}, "homo_lumo_gap_eV": {"r²SCAN+rVV10": 7.22, "HSE06-D3(BJ)": 7.97}}, {"state": "the adsorbed complex", "is": "a minimum off the path, the lowest that was found with the gas whole, which may lie at another site", "energy_eV": -0.5, "lengths_Å": {"O79–H80": 0.96, "O79–H74": 1.84, "H81–O75": 2.01}, "stiff_vibrations_per_cm": [1638, 3487, 3674, 3784, 3834, 3851], "bonded_neighbours_Å": {"H74": "O73 0.98", "O75": "H76 0.96, Si72 1.66", "O79": "H80 0.96, H81 0.97", "H80": "O79 0.96", "H81": "O79 0.97"}, "loewdin_charges_e": {"H74": 0.41, "O75": -0.76, "O79": -0.7, "H80": 0.42, "H81": 0.41, "mean of all atoms": 0.04}, "gap_eV": {"r²SCAN+rVV10": 1.43, "HSE06-D3(BJ)": 1.85}, "dipole_e_Å": -0.05}, {"state": "the path's start", "is": "a minimum", "energy_eV": -0.31, "lengths_Å": {"Si72–O79": 3.65, "Si46–H80": 4.43, "O79–H80": 0.96, "Si72–Si46": 2.34}}, {"state": "the saddle", "is": "a saddle", "energy_eV": 0.84, "lengths_Å": {"Si72–O79": 1.81, "Si46–H80": 2.48, "O79–H80": 0.99, "Si72–Si46": 3.08}, "angles_deg": {"H80–O79–Si72": 115, "Si46–Si72–O79": 74, "O79–H80–Si46": 121, "Si72–Si46–H80": 50}, "imaginary_wavenumber_per_cm": 144, "stiff_vibrations_per_cm": [1437, 3338, 3679, 3762, 3795, 3895], "bonded_neighbours_Å": {"Si46": "Si37 2.36, Si45 2.36, Si43 2.37", "Si72": "O73 1.61, O75 1.62, O77 1.64, O79 1.81", "O79": "H81 0.97, H80 0.99, Si72 1.81", "H80": "O79 0.99"}, "loewdin_charges_e": {"Si46": -0.32, "Si72": 1.75, "O79": -0.57, "H80": 0.42, "mean of all atoms": 0.04}, "gap_eV": {"r²SCAN+rVV10": 1.41, "HSE06-D3(BJ)": 1.83}, "dipole_e_Å": 0.3}, {"state": "the path's end", "is": "a minimum", "energy_eV": -1.12, "lengths_Å": {"Si72–O79": 1.63, "Si46–H80": 1.49, "O79–H80": 2.7, "Si72–Si46": 4.59}, "stiff_vibrations_per_cm": [2182, 3822, 3874, 3875, 3884], "bonded_neighbours_Å": {"Si46": "H80 1.49, Si45 2.34, Si43 2.34, Si37 2.35", "Si72": "O75 1.63, O77 1.63, O73 1.63, O79 1.63", "O79": "H81 0.96, Si72 1.63", "H80": "Si46 1.49"}, "loewdin_charges_e": {"Si46": 0.16, "Si72": 1.85, "O79": -0.78, "H80": -0.05, "mean of all atoms": 0.04}, "gap_eV": {"r²SCAN+rVV10": 1.42, "HSE06-D3(BJ)": 1.85}, "dipole_e_Å": 0.03}, {"state": "the surface after the step", "is": "a minimum", "lengths_Å": {"Si46–H80": 1.5}, "stiff_vibrations_per_cm": [2146], "bonded_neighbours_Å": {"Si46": "H80 1.50, Si45 2.35, Si37 2.35, Si43 2.35", "H80": "Si46 1.50"}, "loewdin_charges_e": {"Si46": 0.15, "H80": -0.05, "mean of all atoms": 0.04}, "gap_eV": {"r²SCAN+rVV10": 1.42, "HSE06-D3(BJ)": 1.85}, "band_edges_from_the_vacuum_eV": {"r²SCAN+rVV10": {"highest_filled": -5.04, "lowest_empty": -3.62}, "HSE06-D3(BJ)": {"highest_filled": -5.27, "lowest_empty": -3.43}}, "dipole_e_Å": 0.0}, {"state": "the leaving gas", "is": "a molecule of SiH₄O₄", "lengths_Å": {"Si72–O79": 1.63}, "stiff_vibrations_per_cm": [3884, 3885, 3887, 3888], "bonded_neighbours_Å": {"Si72": "O77 1.63, O79 1.63, O75 1.63, O73 1.63", "O79": "H81 0.96, Si72 1.63"}, "loewdin_charges_e": {"Si72": 1.87, "O79": -0.79, "mean of all atoms": 0.05}, "homo_lumo_gap_eV": {"r²SCAN+rVV10": 7.24, "HSE06-D3(BJ)": 7.96}}]}, "structures": {"about": "Positions in Å of the reacting groups and the atoms that hold them, with the vacuum along +z. The minima and saddles are r²SCAN+rVV10's. The slab is periodic in its plane, so two bonded atoms may be printed a cell apart.", "the path's start": "Si37 5.76 5.54 13.78; Si43 1.92 5.55 13.80; Si45 3.84 2.23 13.75; Si46 3.84 4.44 14.55; Si72 3.85 4.33 16.90; O73 2.47 3.64 17.43; H74 2.19 2.81 17.02; O75 5.22 3.64 17.45; H76 5.52 2.81 17.05; O77 3.80 5.82 17.59; H78 4.64 6.22 17.80; O79 0.86 6.21 17.83; H80 1.78 6.47 17.91; H81 0.92 5.25 17.92", "the saddle": "Si37 5.71 5.52 13.78; Si43 1.99 5.50 13.77; Si45 3.84 2.28 13.78; Si46 3.85 4.43 14.75; Si72 3.97 4.39 17.83; O73 3.55 2.84 17.71; H74 3.53 2.46 16.83; O75 5.47 4.95 17.63; H76 5.90 4.82 16.78; O77 3.68 4.78 19.40; H78 4.44 4.79 19.98; O79 2.59 5.47 17.38; H80 2.55 5.70 16.42; H81 2.39 6.21 17.98", "the path's end": "Si37 5.76 5.55 13.79; Si43 1.92 5.55 13.77; Si45 3.84 2.22 13.76; Si46 3.84 4.43 14.53; Si72 5.72 5.59 18.56; O73 5.76 4.04 18.06; H74 4.92 3.58 18.00; O75 7.14 6.25 18.11; H76 7.53 5.92 17.30; O77 5.58 5.83 20.16; H78 6.38 5.77 20.68; O79 4.38 6.26 17.89; H80 3.79 4.40 16.02; H81 4.06 7.07 18.29"}, "run_times": ["relaxations with the learned potential PET-MAD and D3(BJ) (78 atoms): 76 s on 8 vCPUs (AMD EPYC).", "r²SCAN+rVV10 relaxation, with the learned potential PET-MAD choosing the steps, 14 runs (72 to 81 atoms): 32 to 124 s each on 16 vCPUs (AMD EPYC, Intel Xeon).", "r²SCAN+rVV10 single point, with a search for lower electronic states, 17 runs (72 to 81 atoms): 55 to 172 s each on 16 vCPUs (AMD EPYC, Intel Xeon).", "search for the step's paths with the learned potential PET-MAD and D3(BJ) (81 atoms): 1,636 s on 16 vCPUs (AMD EPYC).", "starts for a second search with the learned potential PET-MAD and D3(BJ) (81 atoms): 169 s on 8 vCPUs (Intel Xeon).", "searches for saddles and their ends with a learned potential, and not DFT (81 atoms): 150 s on one shared H100.", "single points on a second search's paths with the learned potential PET-MAD and D3(BJ) (81 atoms): 123 s on 4 vCPUs (Intel Xeon).", "r²SCAN+rVV10 relaxation of a molecule in the DFT code, with the learned potential PET-MAD choosing the steps, 3 runs (3 to 9 atoms): 9 to 33 s each on 8 vCPUs (AMD EPYC).", "r²SCAN+rVV10 single point of a molecule in the DFT code, with a search for lower electronic states, 3 runs (3 to 9 atoms): 13 to 68 s each on 8 vCPUs (AMD EPYC).", "r²SCAN+rVV10 search for saddles and their ends in the DFT code, with the learned potential PET-MAD choosing the steps (81 atoms): 668 s on 16 vCPUs (AMD EPYC).", "search for the lowest product with the learned potential PET-MAD and D3(BJ) (81 atoms): 118 s on 16 vCPUs (AMD EPYC).", "first guesses at the step's saddles with the learned potential PET-MAD and D3(BJ) (81 atoms): 272 s on 16 vCPUs (AMD EPYC).", "relaxations with a learned potential, and not DFT (72 atoms): 13 s on one shared H100.", "checks of the proposed structures with the learned potential PET-MAD and D3(BJ) (81 atoms): 36 s on 8 vCPUs (Intel Xeon).", "rev-vdW-DF2 single point of a molecule in the DFT code, with a search for lower electronic states, 2 runs (3 to 9 atoms): 9 to 14 s each on 8 vCPUs (AMD EPYC).", "RPBE single point of a molecule in the DFT code, with a search for lower electronic states, 2 runs (3 to 9 atoms): 6 to 7 s each on 8 vCPUs (AMD EPYC).", "HSE06-D3(BJ) single point of a molecule in the DFT code, with a search for lower electronic states, 2 runs (3 to 9 atoms): 11 to 20 s each on 8 vCPUs (AMD EPYC).", "ωB97M-V single point of a molecule in the DFT code, with a search for lower electronic states, 2 runs (3 to 9 atoms): 30 to 46 s each on 8 vCPUs (AMD EPYC).", "rev-vdW-DF2 single point, with a search for lower electronic states (78 atoms): 45 s on 16 vCPUs (AMD EPYC).", "RPBE single point, with a search for lower electronic states (78 atoms): 45 s on 16 vCPUs (Intel Xeon).", "HSE06-D3(BJ) single point, with a search for lower electronic states (78 atoms): 13 s on one H200.", "ωB97M-V single point, with a search for lower electronic states (78 atoms): 34 s on one H200.", "rev-vdW-DF2 single points on 4 structures in the DFT code, with a search for lower electronic states (81 atoms): 213 s on 16 vCPUs (Intel Xeon).", "RPBE single points on 4 structures in the DFT code, with a search for lower electronic states (81 atoms): 109 s on 16 vCPUs (AMD EPYC).", "HSE06-D3(BJ) single points on 4 structures in the DFT code, with a search for lower electronic states (81 atoms): 51 s on one H200.", "ωB97M-V single points on 4 structures in the DFT code, with a search for lower electronic states (81 atoms): 146 s on one H200.", "r²SCAN+rVV10 force constants by finite differences in the DFT code, 5 runs (72 to 81 atoms): 194 to 593 s each on 16 vCPUs (AMD EPYC).", "r²SCAN+rVV10 force constants by finite differences in the DFT code, 2 runs (3 to 9 atoms): 32 to 176 s each on 8 vCPUs (AMD EPYC).", "single points of a molecule or a capped cluster in HSE06-D3(BJ), ωB97M-V, r²SCAN+rVV10, in a triple-zeta basis, in the DFT code, 7 runs (3 to 23 atoms): 2 to 23 s each on 8 vCPUs (AMD EPYC).", "CCSD(T) of a molecule or a capped cluster in a triple-zeta basis, with MP2 in a quadruple-zeta one, in the DFT code, 4 runs (20 to 23 atoms): 104 to 198 s each on 16 vCPUs (AMD EPYC, Intel Xeon).", "CCSD(T) of a molecule or a capped cluster in a triple-zeta basis, with MP2 in a quadruple-zeta one, in the DFT code, 3 runs (3 to 14 atoms): 3 to 39 s each on 8 vCPUs (AMD EPYC)."]}